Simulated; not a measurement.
{"property": "core-level binding energies and their shifts (XPS)", "surface": "α-cristobalite SiO₂(101) with 2.4 OSiMe₃ and 2.4 OH per nm²", "species": "aniline (aniline), adsorbed whole. No atom of it is within bonding distance of the surface. It donates 2 hydrogen bonds and accepts 1 hydrogen bond.", "structure_from": "r²SCAN+rVV10 in our DFT code relaxed it, after a search with a learned potential. It's the lowest structure found in which the adsorbate stays whole, and its reactions, which may lead lower, weren't searched for. In that functional it lies at -0.84 eV from the clean slab and the free adsorbate.", "series": ["Core levels after adsorption of ammonia and the primary amines, RNH2, on α-cristobalite SiO₂(101) with 2.4 OSiMe₃ and 2.4 OH per nm², changing the group R", "Core levels after adsorption of substituted benzenes on α-cristobalite SiO₂(101) with 2.4 OSiMe₃ and 2.4 OH per nm², changing the substituent", "Core levels after adsorption of aniline on the metals, nitrides and oxides that meet in selective deposition, changing the surface", "Core levels after adsorption of aniline on α-cristobalite SiO₂(101), changing how the surface is ended"], "slab": "The slab was cut from the bulk crystal, with two sheets of tetrahedra. Its lowest layers are held at the bulk's places, and their cut bonds are capped with H. Its top was annealed with the learned potential PET-MAD-S 1.6, and r²SCAN+rVV10 then chose among several forms. SiMe₃ took the place of H in half of the silanols. Here its cell has 64 O, 36 Si, 55 H, 18 C and N in all, on 1.63 nm², which makes 0.61 of the added species per nm². The groups are crowded, and this is one of several ways to place them.", "definition": "A binding energy is the energy that takes one electron out of that atom's core shell, with the other electrons relaxed and the nuclei held, as in the main line of an X-ray photoelectron spectrum (XPS). It counts from the clean face's vacuum level, with the substrate's own lines held where they are on the clean face, as spectra are aligned in practice. A measured spectrum counts from the sample's Fermi level, and so lies several eV lower, so it's the distances between the lines here, the substrate's included, that compare with one. A shift is this line less the other, so that a positive one is a higher binding energy. Its initial-state part is the change in the depth of the shell's Kohn–Sham level without a hole, and its final-state part is the rest, which is negative where the hole is better screened. Satellites, multiplets and vibrations are left out.", "method": "Plane-wave PAW DFT in VASP 6.6.1, in r²SCAN, HSE06 and PBEsol, all on that one structure, with a cutoff of 450 eV, real-space projectors, Gaussian smearing of 0.05 eV, the Γ point, and the Coulomb kernel cut off across the vacuum. The PAW files are O, Si_GW, H, C and N_GW. Each energy is the difference of two self-consistent total energies, with and without the hole (ΔSCF). The hole is spherical and has no spin, and the rest of the core is frozen. The runs have no spin. The electron leaves the slab. Our own classical correction turns the thin slab, with a hole in every cell, into a thick solid with one hole. It treats the hole as a charge in a layered dielectric (after Komsa and Pasquarello, Phys. Rev. Lett. 110, 095505, 2013), whose permittivity is the slab's own answer to a field in r²SCAN. With a hole the bands' fillings are held, with few or no empty bands, so VASP's warnings of too few bands and of their order are expected. The energy is minimised until a step gains under 3 meV, or for at most 16 steps (twice, if those still gain over 30), in PBEsol from the ground state's orbitals, and then in each other functional from the last one's. That aims at the state which grows out of the ground state, though where the hole pulls an empty level down, electrons can drift into it. Charges are Bader's, from critic2, and count the hole's own. They're only a rough guide to a shift, since a hole makes its atom's basin swell, and the border between two atoms of one element moves easily. So a species' gain of Bader electrons overstates what the hole draws from the slab, most of all where its atom is bonded to the surface. A bond here is a distance within about 0.4 Å of the sum of two covalent radii.", "scale": "The calculation gives only differences, so each functional is made to match one measured line of each element, which no shift depends on: N 1s at 405.52 eV in NH3 gas (as given by Jana and Herbert, 2023); C 1s at 290.84 eV in CH4 gas (as given by Wang and Chong, 2025); O 1s at 539.9 eV in H2O gas (as given by Ozaki et al., 2016); Si 2p3/2 at 107.1 eV in SiH4 gas (our estimate from the 107.3 eV that Ozaki et al., 2016 give for Si 2p, which we take for the doublet's centre).", "known_errors": "Our lab check was on OH, water and small molecules on oxides, half of them on TiO₂. r²SCAN missed 14 measured shifts between two lines of one element in one sample by 0.30 eV on average, or 11% of their mean size (HSE06 by 0.31 eV and PBEsol by 0.29 eV), and by 1.1 at most, and had the right sign in 14 of the 14 of 0.2 eV or more. It missed 4 distances between lines of unlike elements by 0.34 eV on average, or 0.16% (HSE06 by 0.26 eV and PBEsol by 0.53 eV), and by 0.5 at most. That met our own marks. It had no case like this one, with such a species on this sort of substrate, so these values' errors may be larger. On the molecules by which we chose the PAW files, r²SCAN's shifts differed on average from those of all-electron PySCF, whose whole core relaxes, by 0.04 eV for N (1%; 8 molecules; 0.02 eV in the final-state part alone), 0.05 eV for C (1%; 10 molecules; 0.03 eV in the final-state part alone), 0.03 eV for O (2%; 8 molecules; 0.05 eV in the final-state part alone) and 0.18 eV for Si (7%; 6 molecules; 0.11 eV in the final-state part alone). In tests on a few insulators and semiconductors, a line moved by 0.03 eV on average and 0.16 at most with the holes twice as far apart, at the same coverage (21 holes, in PBEsol); by 0.03 eV on average and 0.10 at most with a thicker slab (9 holes, in PBEsol); by 0.01 eV on average and 0.08 at most with a finer k-mesh (15 holes, in PBEsol); by 0.03 eV on average and 0.13 at most with a cutoff of 600 eV and exact projectors (9 holes, in r²SCAN). Between our thin slabs of one compound, the distance of the substrate's own lines from each other varies by up to about 0.4 eV (0.7 in SrTiO₃). No shift of a surface species from a free molecule was checked against measurements, and such a one also has the error of the face's vacuum level. The lines are for this coverage, and include the field of the species in the other cells. In three PBEsol tests outside metals, a quarter of the coverage moved a line by 0.14 to 0.37 eV, or 14 to 27% of the species' change to the vacuum level. A line also depends on its structure: bonds 0.02 Å shorter moved one molecule's Hf 4f by 0.22 eV.", "substrate": {"about": "Its own lines are of a hole on one atom near the clean slab's middle, which is only 7 Å under its outermost atoms, moved by their initial-state shifts to the mean of that element's atoms there.", "binding_energy_eV": {"Si 2p3/2": {"r²SCAN": 107.84, "HSE06": 107.87, "PBEsol": 107.58}, "O 1s": {"r²SCAN": 537.27, "HSE06": 537.23, "PBEsol": 537.22}}, "electronic_permittivity_in_the_slab's_middle_in_r²SCAN": 2.2, "change_of_the_vacuum_level_from_the_clean_face's_in_r²SCAN_eV": -0.04}, "lines": [{"line": "N 1s", "atom": "N1", "which_is": "N in aniline (which has no bond to the surface), bonded to 2 H and C", "atoms_like_it_with_itself": 1, "bond_lengths_ang": {"H": [1.01, 1.02], "C": [1.41]}, "hydrogen_bonds": ["accepted from O, 1.85 Å from the H", "donated to O, 2.11 Å from the H", "donated to O, 2.30 Å from the H"], "height_over_the_clean_face's_outermost_heavy_atom_ang": -1.7, "binding_energy_eV": {"r²SCAN": 403.94, "HSE06": 403.94, "PBEsol": 403.92}, "shifts": [{"from": "free aniline's N bonded to 2 H and C", "eV": {"r²SCAN": -1.35, "HSE06": -1.33, "PBEsol": -1.39}, "initial-state_part_in_r²SCAN_eV": -0.2, "final-state_part_in_r²SCAN_eV": -1.15}], "in_r²SCAN": {"bader_charge_without_and_with_the_hole_e": [-1.29, -1.27], "species'_gain_of_bader_electrons_with_the_hole": 0.13, "correction_for_the_hole's_images_already_included_eV": 2.22}}, {"line": "C 1s", "atom": "C2", "which_is": "C in aniline (which has no bond to the surface), bonded to 2 C and N", "atoms_like_it_with_itself": 1, "bond_lengths_ang": {"C": [1.39, 1.4], "N": [1.41]}, "height_over_the_clean_face's_outermost_heavy_atom_ang": -0.4, "binding_energy_eV": {"r²SCAN": 290.38, "HSE06": 290.44, "PBEsol": 290.41}, "shifts": [{"from": "free aniline's C bonded to N and 2 C", "eV": {"r²SCAN": -0.95, "HSE06": -0.96, "PBEsol": -0.99}, "initial-state_part_in_r²SCAN_eV": -0.06, "final-state_part_in_r²SCAN_eV": -0.89}], "in_r²SCAN": {"bader_charge_without_and_with_the_hole_e": [0.29, -0.86], "species'_gain_of_bader_electrons_with_the_hole": 0.09, "correction_for_the_hole's_images_already_included_eV": 2.32}}, {"line": "C 1s", "atom": "C3", "which_is": "C in aniline (which has no bond to the surface), bonded to H and 2 C", "atoms_like_it_with_itself": 5, "bond_lengths_ang": {"H": [1.08], "C": [1.39, 1.4]}, "height_over_the_clean_face's_outermost_heavy_atom_ang": 0.6, "binding_energy_eV": {"r²SCAN": 289.11, "HSE06": 289.16, "PBEsol": 289.15}, "shifts": [{"from": "free aniline's C bonded to H and 2 C (the one at 289.86 eV in r²SCAN, 1.39 and 1.40 Å from its heavy neighbours)", "eV": {"r²SCAN": -0.76, "HSE06": -0.75, "PBEsol": -0.8}, "initial-state_part_in_r²SCAN_eV": 0.04, "final-state_part_in_r²SCAN_eV": -0.8}], "in_r²SCAN": {"bader_charge_without_and_with_the_hole_e": [0.04, -1.26], "species'_gain_of_bader_electrons_with_the_hole": 0.09, "range_of_the_like_atoms'_initial-state_shifts_from_this_one_eV": [-0.05, 0.17], "correction_for_the_hole's_images_already_included_eV": 2.34}}], "agreement_of_the_functionals": {"shifts_whose_sign_they_agree_on": 3, "shifts_whose_sign_they_disagree_on": 0, "their_mean_span": "0.05 eV, or 5% of the shifts' mean size"}, "clean_face's_top_atoms'_binding_energies_in_r²SCAN_eV": ["C bonded to 3 H and Si, 0.0 Å deep: 289.00", "C bonded to 3 H and Si, 0.8 Å deep: 288.84", "C bonded to 3 H and Si, 1.9 Å deep: 288.60"], "structure": {"about": "In Å, with z along the outward normal. The atoms with lines are numbered, and the rest of the species and the slab's nearest atoms follow.", "cell_ang": [[12.857, 0.0, 0.0], [-2.052, 12.692, 0.0], [0.0, 0.0, 25.0]], "atoms": ["N1 0.00 0.00 0.00", "C2 -0.53 -0.29 1.27", "C3 0.26 -0.87 2.27", "C -0.28 -1.16 3.51", "C -1.61 -0.89 3.79", "C -2.40 -0.31 2.80", "C -1.87 -0.01 1.56", "H -0.64 0.57 -0.55", "H 0.89 0.48 0.05", "H 1.30 -1.11 2.05", "H 0.35 -1.62 4.27", "H -2.03 -1.11 4.76", "H -3.44 -0.08 3.00", "H -2.48 0.44 0.79", "H 0.82 -1.24 -1.10", "O -2.14 1.51 -1.68", "H 2.79 -0.85 0.41", "H 3.12 0.77 -0.19", "O 1.61 2.40 -0.97", "H -4.30 -1.21 0.84", "H -1.70 2.80 0.61", "H -3.46 2.74 0.54", "H 3.19 0.46 1.55", "H -3.52 -1.30 -0.74", "H 1.46 1.93 2.10", "C 3.41 0.04 0.57", "H -2.47 2.41 -1.55", "O 1.50 -1.81 -1.53", "O -1.36 -0.50 -3.08", "C -2.61 3.28 0.96", "H -1.82 -2.92 1.76", "C -4.24 -1.80 -0.07", "H -2.65 3.15 2.05", "C 1.11 2.92 1.80", "H 0.03 2.87 1.71", "Si -2.14 0.90 -3.20", "H -5.48 0.68 0.26", "H -1.28 -3.08 0.09"]}, "run_times": ["the ground state of a slab in VASP, in PBEsol and then r²SCAN and then HSE06, with its answer to a field (174 atoms): 2,324 s on 16 vCPUs (AMD EPYC).", "a core hole of a slab in VASP, in PBEsol and then r²SCAN and then HSE06, 3 runs (174 atoms): 1,135 to 1,452 s each on 16 vCPUs (AMD EPYC, Intel Xeon)."]}